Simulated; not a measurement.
{"material": "amorphous Ge₀.₈Hf₀.₂O₂ on GaN", "family": "amorphous insulators on GaN and silicon carbide", "design": {"channel": "GaN", "host": "Ge", "guest": "Hf", "share": 0.2, "nitrogen": 0}, "what": "one periodic stack of amorphous Ge₀.₈Hf₀.₂O₂ and GaN(0001), with two interfaces", "formula": "Ga120Hf8Ge32H18N120O89", "method": "Quenched from the melt with the learned potential PET-MAD, and partly relaxed in r²SCAN with the channel's inner planes held. The barriers use this stack's line-up, HSE06 edges for the channel, and dielectric-dependent PBE0 edges for the vibrating glass. The channel is two mirrored halves, whose backs are capped with hydrogen and face each other across a gap.", "check_against_measurements": {"summary": "Barriers for holes were compared with 18 photoemission values from three groups, mostly of simple oxides on GaN. A change of insulator within one group's values was 0.63 eV off, against 1.03 eV for predicting no change, but among the metal oxides alone it was hardly better than predicting no change. Barriers for electrons failed the same check (1.6 eV off, no better than no change), and oxynitrides, the interface's own dipole and the other properties are unchecked.", "properties": {"barrier for holes": {"bar": "missed, with an error in a change of 0.63 eV, where 0.5 was allowed and predicting no change gives 1.03", "least_change_taken_as_resolved": "0.65 eV"}}, "failed": {"barrier for electrons": "an error in a change of 1.63 eV, against a bar of 0.50 and 1.60 for predicting no change"}}, "known_limit": "Against 12 measured cases on GaN and SiC, ten of this method's conduction edges were within about 0.8 eV, as often high as low. MgO's was about 3 eV too low, and that of an oxide of Al and Ti 1.5 eV too high. So a change in the barrier for electrons between insulators was no better than predicting none.", "caveats": ["By our own rule, a cell is partly crystallised if its cations' strongest Bragg peak is over half a perfect crystal's. Glassy ones have 0.15 to 0.4 of it, and some lie between.", "The hybrid's gaps of these glasses can miss those of real films by about 2 eV either way. Silica's is 9.9 eV against a measured 8.9 (Afanas'ev and Stesmans, 2000), and MgO's barriers on GaN are 2.3 eV for holes and 0.1 for electrons, against a measured 1.2 and 2.8 (Supardan and colleagues, 2019)."], "quench_ps": 13.8, "partly_crystallised": false, "strongest_bragg_peak_of_the_cations": 0.271, "barriers_ev": {"electrons": 2.178, "holes": 1.223}, "r2scan_gap_at_one_k_point_ev": 1.152, "largest_force_left_ev_angstrom": 0.12, "structure_from_learned_potential": {"lattice_angstrom": [[9.567, 5.524, 0.0], [-9.567, 5.524, 0.0], [0.0, 0.0, 48.411]], "sites_fractional": [["Ga", 0.0011, 0.5024, 0.5785], ["Ga", 0.174, 0.8368, 0.5784], ["Ga", 0.0019, 0.9989, 0.5801], ["Ga", 0.168, 0.335, 0.578], ["Ga", 0.3336, 0.666, 0.5795], ["Ga", 0.3332, 0.1699, 0.5792], ["Ga", 0.4995, 0.4996, 0.5799], ["Ga", 0.6638, 0.8358, 0.581], ["Ga", 0.4995, 0.0066, 0.5784], ["Ga", 0.6708, 0.3425, 0.5811], ["Ga", 0.841, 0.6681, 0.5799], ["Ga", 0.8342, 0.1683, 0.5774], ["N", 0.1688, 0.6669, 0.566], ["N", 0.3366, 0.0065, 0.5654], ["N", 0.1646, 0.1667, 0.5658], ["N", 0.3345, 0.5014, 0.5654], ["N", 0.5004, 0.8371, 0.567], ["N", 0.5026, 0.3356, 0.5663], ["N", 0.67, 0.6709, 0.5692], ["N", 0.8316, 0.9976, 0.5671], ["N", 0.6684, 0.1729, 0.5666], ["N", 0.8359, 0.5025, 0.5653], ["N", 0.004, 0.8337, 0.5657], ["N", 0.0012, 0.3346, 0.5659], ["Ga", 0.1669, 0.6666, 0.5258], ["Ga", 0.3336, 0.0011, 0.5255], ["Ga", 0.1663, 0.1662, 0.5258], ["Ga", 0.3336, 0.5002, 0.5257], ["Ga", 0.5001, 0.8337, 0.5261], ["Ga", 0.5007, 0.3335, 0.5263], ["Ga", 0.6673, 0.6671, 0.5269], ["Ga", 0.8333, 0.9989, 0.5262], ["Ga", 0.6666, 0.1684, 0.526], ["Ga", 0.8332, 0.5, 0.5257], ["Ga", 0.0004, 0.8332, 0.5259], ["Ga", 0.0006, 0.3338, 0.5255], ["N", 0.0, 0.5, 0.5127], ["N", 0.1667, 0.8333, 0.5127], ["N", 0.0, 0.0, 0.5127], ["N", 0.1667, 0.3333, 0.5127], ["N", 0.3333, 0.6667, 0.5127], ["N", 0.3333, 0.1667, 0.5127], ["N", 0.5, 0.5, 0.5127], ["N", 0.6667, 0.8333, 0.5127], ["N", 0.5, 0.0, 0.5127], ["N", 0.6667, 0.3333, 0.5127], ["N", 0.8333, 0.6667, 0.5127], ["N", 0.8333, 0.1667, 0.5127], ["Ga", 0.0, 0.5, 0.4723], ["Ga", 0.1667, 0.8333, 0.4723], ["Ga", 0.0, 0.0, 0.4723], ["Ga", 0.1667, 0.3333, 0.4723], ["Ga", 0.3333, 0.6667, 0.4723], ["Ga", 0.3333, 0.1667, 0.4723], ["Ga", 0.5, 0.5, 0.4723], ["Ga", 0.6667, 0.8333, 0.4723], ["Ga", 0.5, 0.0, 0.4723], ["Ga", 0.6667, 0.3333, 0.4723], ["Ga", 0.8333, 0.6667, 0.4723], ["Ga", 0.8333, 0.1667, 0.4723], ["N", 0.1667, 0.6667, 0.459], ["N", 0.3333, 1.0, 0.459], ["N", 0.1667, 0.1667, 0.459], ["N", 0.3333, 0.5, 0.459], ["N", 0.5, 0.8333, 0.459], ["N", 0.5, 0.3333, 0.459], ["N", 0.6667, 0.6667, 0.459], ["N", 0.8333, 1.0, 0.459], ["N", 0.6667, 0.1667, 0.459], ["N", 0.8333, 0.5, 0.459], ["N", 0.0, 0.8333, 0.459], ["N", 1.0, 0.3333, 0.459], ["Ga", 0.1667, 0.6667, 0.4186], ["Ga", 0.3333, 1.0, 0.4186], ["Ga", 0.1667, 0.1667, 0.4186], ["Ga", 0.3333, 0.5, 0.4186], ["Ga", 0.5, 0.8333, 0.4186], ["Ga", 0.5, 0.3333, 0.4186], ["Ga", 0.6667, 0.6667, 0.4186], ["Ga", 0.8333, 1.0, 0.4186], ["Ga", 0.6667, 0.1667, 0.4186], ["Ga", 0.8333, 0.5, 0.4186], ["Ga", 0.0, 0.8333, 0.4186], ["Ga", 1.0, 0.3333, 0.4186], ["N", 0.0, 0.5, 0.4054], ["N", 0.1667, 0.8333, 0.4054], ["N", 0.0, 0.0, 0.4054], ["N", 0.1667, 0.3333, 0.4054], ["N", 0.3333, 0.6667, 0.4054], ["N", 0.3333, 0.1667, 0.4054], ["N", 0.5, 0.5, 0.4054], ["N", 0.6667, 0.8333, 0.4054], ["N", 0.5, 0.0, 0.4054], ["N", 0.6667, 0.3333, 0.4054], ["N", 0.8333, 0.6667, 0.4054], ["N", 0.8333, 0.1667, 0.4054], ["Ga", 0.0, 0.5, 0.365], ["Ga", 0.1667, 0.8333, 0.365], ["Ga", 0.0, 0.0, 0.365], ["Ga", 0.1667, 0.3333, 0.365], ["Ga", 0.3333, 0.6667, 0.365], ["Ga", 0.3333, 0.1667, 0.365], ["Ga", 0.5, 0.5, 0.365], ["Ga", 0.6667, 0.8333, 0.365], ["Ga", 0.5, 0.0, 0.365], ["Ga", 0.6667, 0.3333, 0.365], ["Ga", 0.8333, 0.6667, 0.365], ["Ga", 0.8333, 0.1667, 0.365], ["N", 0.1667, 0.6667, 0.3518], ["N", 0.3333, 1.0, 0.3518], ["N", 0.1667, 0.1667, 0.3518], ["N", 0.3333, 0.5, 0.3518], ["N", 0.5, 0.8333, 0.3518], ["N", 0.5, 0.3333, 0.3518], ["N", 0.6667, 0.6667, 0.3518], ["N", 0.8333, 1.0, 0.3518], ["N", 0.6667, 0.1667, 0.3518], ["N", 0.8333, 0.5, 0.3518], ["N", 0.0, 0.8333, 0.3518], ["N", 1.0, 0.3333, 0.3518], ["H", 0.3333, 1.0, 0.3307], ["H", 0.1667, 0.1667, 0.3307], ["H", 0.3333, 0.5, 0.3307], ["H", 0.5, 0.8333, 0.3307], ["H", 0.6667, 0.6667, 0.3307], ["H", 0.6667, 0.1667, 0.3307], ["H", 0.8333, 0.5, 0.3307], ["H", 0.0, 0.8333, 0.3307], ["H", 1.0, 0.3333, 0.3307], ["Ga", 0.0011, 0.5013, 1.0], ["Ga", 0.1689, 0.8351, 0.9992], ["Ga", 0.0057, 0.0056, 0.002], ["Ga", 0.1795, 0.3377, 0.9998], ["Ga", 0.3366, 0.6781, 0.9986], ["Ga", 0.3377, 0.17, 0.0008], ["Ga", 0.5035, 0.5055, 0.0026], ["Ga", 0.6714, 0.8383, 0.0023], ["Ga", 0.512, 0.0023, 0.0007], ["Ga", 0.6669, 0.3333, 0.9992], ["Ga", 0.8418, 0.6731, 0.0025], ["Ga", 0.8379, 0.1713, 0.9992], ["N", 0.1651, 0.6675, 0.013], ["N", 0.3406, 0.0013, 0.0117], ["N", 0.173, 0.17, 0.0144], ["N", 0.3394, 0.5119, 0.0132], ["N", 0.505, 0.8348, 0.0144], ["N", 0.5055, 0.3389, 0.0138], ["N", 0.6726, 0.6717, 0.0137], ["N", 0.8366, 0.0059, 0.0133], ["N", 0.6737, 0.1729, 0.0136], ["N", 0.8323, 0.5009, 0.013], ["N", 0.0055, 0.8381, 0.0147], ["N", 0.0077, 0.3352, 0.0118], ["Ga", 0.1664, 0.6667, 0.0532], ["Ga", 0.3341, 0.9997, 0.053], ["Ga", 0.1678, 0.1676, 0.0541], ["Ga", 0.3336, 0.5021, 0.0535], ["Ga", 0.4997, 0.8327, 0.0541], ["Ga", 0.5012, 0.3338, 0.054], ["Ga", 0.6674, 0.6673, 0.0543], ["Ga", 0.8339, 0.0015, 0.0538], ["Ga", 0.6678, 0.1676, 0.0537], ["Ga", 0.8329, 0.4993, 0.0536], ["Ga", 0.0014, 0.8341, 0.0543], ["Ga", 0.0012, 0.3334, 0.0529], ["N", 0.0, 0.5, 0.0669], ["N", 0.1667, 0.8333, 0.0669], ["N", 0.0, 0.0, 0.0669], ["N", 0.1667, 0.3333, 0.0669], ["N", 0.3333, 0.6667, 0.0669], ["N", 0.3333, 0.1667, 0.0669], ["N", 0.5, 0.5, 0.0669], ["N", 0.6667, 0.8333, 0.0669], ["N", 0.5, 0.0, 0.0669], ["N", 0.6667, 0.3333, 0.0669], ["N", 0.8333, 0.6667, 0.0669], ["N", 0.8333, 0.1667, 0.0669], ["Ga", 0.0, 0.5, 0.1073], ["Ga", 0.1667, 0.8333, 0.1073], ["Ga", 0.0, 0.0, 0.1073], ["Ga", 0.1667, 0.3333, 0.1073], ["Ga", 0.3333, 0.6667, 0.1073], ["Ga", 0.3333, 0.1667, 0.1073], ["Ga", 0.5, 0.5, 0.1073], ["Ga", 0.6667, 0.8333, 0.1073], ["Ga", 0.5, 0.0, 0.1073], ["Ga", 0.6667, 0.3333, 0.1073], ["Ga", 0.8333, 0.6667, 0.1073], ["Ga", 0.8333, 0.1667, 0.1073], ["N", 0.1667, 0.6667, 0.1205], ["N", 0.3333, 1.0, 0.1205], ["N", 0.1667, 0.1667, 0.1205], ["N", 0.3333, 0.5, 0.1205], ["N", 0.5, 0.8333, 0.1205], ["N", 0.5, 0.3333, 0.1205], ["N", 0.6667, 0.6667, 0.1205], ["N", 0.8333, 1.0, 0.1205], ["N", 0.6667, 0.1667, 0.1205], ["N", 0.8333, 0.5, 0.1205], ["N", 0.0, 0.8333, 0.1205], ["N", 1.0, 0.3333, 0.1205], ["Ga", 0.1667, 0.6667, 0.1609], ["Ga", 0.3333, 1.0, 0.1609], ["Ga", 0.1667, 0.1667, 0.1609], ["Ga", 0.3333, 0.5, 0.1609], ["Ga", 0.5, 0.8333, 0.1609], ["Ga", 0.5, 0.3333, 0.1609], ["Ga", 0.6667, 0.6667, 0.1609], ["Ga", 0.8333, 1.0, 0.1609], ["Ga", 0.6667, 0.1667, 0.1609], ["Ga", 0.8333, 0.5, 0.1609], ["Ga", 0.0, 0.8333, 0.1609], ["Ga", 1.0, 0.3333, 0.1609], ["N", 0.0, 0.5, 0.1742], ["N", 0.1667, 0.8333, 0.1742], ["N", 0.0, 0.0, 0.1742], ["N", 0.1667, 0.3333, 0.1742], ["N", 0.3333, 0.6667, 0.1742], ["N", 0.3333, 0.1667, 0.1742], ["N", 0.5, 0.5, 0.1742], ["N", 0.6667, 0.8333, 0.1742], ["N", 0.5, 0.0, 0.1742], ["N", 0.6667, 0.3333, 0.1742], ["N", 0.8333, 0.6667, 0.1742], ["N", 0.8333, 0.1667, 0.1742], ["Ga", 0.0, 0.5, 0.2146], ["Ga", 0.1667, 0.8333, 0.2146], ["Ga", 0.0, 0.0, 0.2146], ["Ga", 0.1667, 0.3333, 0.2146], ["Ga", 0.3333, 0.6667, 0.2146], ["Ga", 0.3333, 0.1667, 0.2146], ["Ga", 0.5, 0.5, 0.2146], ["Ga", 0.6667, 0.8333, 0.2146], ["Ga", 0.5, 0.0, 0.2146], ["Ga", 0.6667, 0.3333, 0.2146], ["Ga", 0.8333, 0.6667, 0.2146], ["Ga", 0.8333, 0.1667, 0.2146], ["N", 0.1667, 0.6667, 0.2278], ["N", 0.3333, 1.0, 0.2278], ["N", 0.1667, 0.1667, 0.2278], ["N", 0.3333, 0.5, 0.2278], ["N", 0.5, 0.8333, 0.2278], ["N", 0.5, 0.3333, 0.2278], ["N", 0.6667, 0.6667, 0.2278], ["N", 0.8333, 1.0, 0.2278], ["N", 0.6667, 0.1667, 0.2278], ["N", 0.8333, 0.5, 0.2278], ["N", 0.0, 0.8333, 0.2278], ["N", 1.0, 0.3333, 0.2278], ["H", 0.3333, 1.0, 0.2489], ["H", 0.1667, 0.1667, 0.2489], ["H", 0.3333, 0.5, 0.2489], ["H", 0.5, 0.8333, 0.2489], ["H", 0.6667, 0.6667, 0.2489], ["H", 0.6667, 0.1667, 0.2489], ["H", 0.8333, 0.5, 0.2489], ["H", 0.0, 0.8333, 0.2489], ["H", 1.0, 0.3333, 0.2489], ["Ge", 0.6624, 0.4822, 0.7131], ["O", 0.3381, 0.9982, 0.7219], ["Ge", 0.4916, 0.1878, 0.9379], ["O", 0.6578, 0.488, 0.8179], ["O", 0.4189, 0.8576, 0.6598], ["Ge", 0.4228, 0.531, 0.7795], ["O", 0.2144, 0.6787, 0.7131], ["Ge", 0.3299, 0.3334, 0.6297], ["O", 0.8375, 0.3535, 0.6573], ["O", 0.5592, 0.9923, 0.9644], ["O", 0.3251, 0.7313, 0.9636], ["Hf", 0.0508, 0.8509, 0.6378], ["O", 0.6629, 0.183, 0.7124], ["O", 0.0614, 0.4489, 0.9134], ["O", 0.8283, 0.1368, 0.8202], ["Ge", 0.6225, 0.5202, 0.8503], ["O", 0.0598, 0.6963, 0.8183], ["O", 0.1939, 0.8083, 0.7691], ["O", 0.3301, 0.6504, 0.6169], ["O", 0.5245, 0.9335, 0.7398], ["O", 0.289, 0.656, 0.8399], ["O", 0.6765, 0.4014, 0.6833], ["Ge", 0.027, 0.6893, 0.7825], ["O", 0.2755, 0.7506, 0.9094], ["Ge", 0.1061, 0.6288, 0.9041], ["O", 0.8423, 0.7052, 0.963], ["O", 0.2737, 0.3638, 0.7653], ["O", 0.9848, 0.4767, 0.6166], ["Hf", 0.5885, 0.3591, 0.7844], ["O", 0.0165, 0.42, 0.8274], ["Ge", 0.851, 0.4982, 0.635], ["Hf", 0.9435, 0.0527, 0.8281], ["Ge", 0.1088, 0.5954, 0.8374], ["O", 0.0489, 0.6102, 0.8703], ["O", 0.324, 0.3362, 0.6651], ["O", 0.7744, 0.663, 0.7098], ["Ge", 0.8383, 0.2973, 0.8232], ["O", 0.9853, 0.9096, 0.9141], ["O", 0.4713, 0.6401, 0.669], ["Ge", 0.3465, 0.533, 0.8443], ["O", 0.3391, 0.4596, 0.8128], ["O", 0.8391, 0.1797, 0.7577], ["O", 0.6304, 0.1949, 0.9113], ["O", 0.6552, 0.2959, 0.9598], ["Ge", 0.6705, 0.0357, 0.6326], ["Hf", 0.3163, 0.7664, 0.7467], ["O", 0.7713, 0.3396, 0.7945], ["O", 0.5457, 0.8764, 0.9198], ["O", 0.5169, 0.0332, 0.6175], ["O", 0.1499, 0.1129, 0.7059], ["O", 0.5578, 0.3586, 0.8688], ["O", 0.9569, 0.6614, 0.6654], ["O", 0.5436, 0.1763, 0.7635], ["O", 0.108, 0.2177, 0.9141], ["O", 0.7045, 0.6565, 0.9144], ["Ge", 0.6695, 0.3074, 0.8819], ["O", 0.6991, 0.089, 0.6662], ["O", 0.7934, 0.4459, 0.9051], ["O", 0.2108, 0.4126, 0.867], ["O", 0.1683, 0.3305, 0.6171], ["Hf", 0.7425, 0.9988, 0.7414], ["O", 0.7605, 0.2765, 0.8568], ["O", 0.7935, 0.6331, 0.8647], ["Ge", 0.9364, 0.7495, 0.6946], ["O", 0.9509, 0.8915, 0.6732], ["Hf", 0.0088, 0.328, 0.643], ["Hf", 0.8591, 0.3656, 0.7505], ["O", 0.8218, 0.1626, 0.9595], ["O", 0.4647, 0.3133, 0.9202], ["O", 0.8906, 0.6643, 0.6172], ["Ge", 0.8317, 0.6236, 0.8987], ["O", 0.5817, 0.682, 0.7973], ["O", 0.0083, 0.537, 0.7673], ["O", 0.1804, 0.065, 0.761], ["O", 0.2359, 0.3521, 0.9643], ["O", 0.8476, 0.009, 0.7089], ["O", 0.7811, 0.8817, 0.7638], ["O", 0.0032, 0.0024, 0.9646], ["O", 0.6843, 0.8304, 0.9616], ["O", 0.8715, 0.694, 0.7774], ["O", 0.9962, 0.9654, 0.6166], ["O", 0.8133, 0.0432, 0.9146], ["O", 0.9722, 0.0534, 0.8681], ["Ge", 0.1862, 0.3908, 0.9023], ["O", 0.9463, 0.4656, 0.9636], ["Ge", 0.5125, 0.0902, 0.7335], ["O", 0.5111, 0.5846, 0.8592], ["O", 0.3683, 0.6441, 0.7641], ["Ge", 0.0126, 0.868, 0.9479], ["Ge", 0.3895, 0.4788, 0.6877], ["O", 0.3761, 0.0079, 0.9336], ["Ge", 0.9693, 0.0551, 0.9033], ["O", 0.4698, 0.4868, 0.6171], ["Ge", 0.246, 0.2159, 0.7831], ["Ge", 0.3714, 0.365, 0.9434], ["Ge", 0.9922, 0.0576, 0.6886], ["Ge", 0.1832, 0.0077, 0.7283], ["O", 0.4927, 0.1497, 0.6644], ["O", 0.3242, 0.1837, 0.6169], ["O", 0.6906, 0.3895, 0.6179], ["O", 0.5462, 0.4889, 0.7652], ["Ge", 0.1347, 0.5065, 0.7018], ["O", 0.4983, 0.466, 0.7117], ["O", 0.5324, 0.5252, 0.9627], ["O", 0.1281, 0.4884, 0.6657], ["O", 0.7162, 0.426, 0.7422], ["O", 0.8456, 0.8579, 0.8183], ["O", 0.3485, 0.4726, 0.9182], ["Hf", 0.8353, 0.3299, 0.9377], ["Ge", 0.3781, 0.9875, 0.6487], ["Ge", 0.6878, 0.9829, 0.9416], ["O", 0.2564, 0.4545, 0.7099], ["O", 0.6232, 0.8567, 0.6237], ["Ge", 0.6799, 0.6754, 0.9486], ["O", 0.3997, 0.2424, 0.7988], ["O", 0.9703, 0.4043, 0.7159], ["Ge", 0.7589, 0.7577, 0.7893], ["O", 0.2203, 0.956, 0.6625], ["O", 0.2095, 0.8587, 0.6155], ["O", 0.1329, 0.8311, 0.962], ["O", 0.0546, 0.8312, 0.7215], ["O", 0.3752, 0.2118, 0.964], ["Ge", 0.3936, 0.8548, 0.9366], ["O", 0.1143, 0.1512, 0.8081], ["Ge", 0.6684, 0.236, 0.6763], ["O", 0.9906, 0.6872, 0.9172], ["O", 0.8279, 0.1567, 0.616], ["O", 0.0055, 0.1788, 0.665], ["Ge", 0.4467, 0.7336, 0.6429]]}, "structure_after_r2scan": {"lattice_angstrom": [[9.567, 5.524, 0.0], [-9.567, 5.524, 0.0], [0.0, 0.0, 48.411]], "sites_fractional": [["Ga", 0.9993, 0.4994, 0.579], ["Ga", 0.1751, 0.8363, 0.5789], ["Ga", 0.0014, 0.9969, 0.5801], ["Ga", 0.1658, 0.3324, 0.578], ["Ga", 0.3326, 0.6632, 0.5795], ["Ga", 0.3322, 0.1674, 0.579], ["Ga", 0.4976, 0.4962, 0.5803], ["Ga", 0.6625, 0.832, 0.5812], ["Ga", 0.4996, 0.0041, 0.5781], ["Ga", 0.6699, 0.3409, 0.5812], ["Ga", 0.8414, 0.6657, 0.5797], ["Ga", 0.8322, 0.165, 0.5776], ["N", 0.1675, 0.6653, 0.5665], ["N", 0.3363, 0.0044, 0.5653], ["N", 0.1638, 0.1649, 0.5657], ["N", 0.3331, 0.4987, 0.5654], ["N", 0.4998, 0.834, 0.5668], ["N", 0.5018, 0.3335, 0.5663], ["N", 0.669, 0.6675, 0.5693], ["N", 0.8305, 0.9947, 0.5671], ["N", 0.6679, 0.1715, 0.5664], ["N", 0.8354, 0.5, 0.5651], ["N", 0.0051, 0.8325, 0.5657], ["N", 0.9993, 0.3319, 0.566], ["Ga", 0.1666, 0.6664, 0.5262], ["Ga", 0.3335, 0.0009, 0.5255], ["Ga", 0.1662, 0.1661, 0.5259], ["Ga", 0.3334, 0.4998, 0.5257], ["Ga", 0.5, 0.8332, 0.5262], ["Ga", 0.5007, 0.3333, 0.5263], ["Ga", 0.6671, 0.6668, 0.527], ["Ga", 0.8331, 0.9985, 0.5263], ["Ga", 0.6667, 0.1685, 0.5261], ["Ga", 0.8333, 0.4997, 0.5257], ["Ga", 0.0008, 0.8331, 0.526], ["Ga", 0.0003, 0.3336, 0.5257], ["N", 0.0, 0.5, 0.5127], ["N", 0.1667, 0.8333, 0.5127], ["N", 0.0, 0.0, 0.5127], ["N", 0.1667, 0.3333, 0.5127], ["N", 0.3333, 0.6667, 0.5127], ["N", 0.3333, 0.1667, 0.5127], ["N", 0.5, 0.5, 0.5127], ["N", 0.6667, 0.8333, 0.5127], ["N", 0.5, 0.0, 0.5127], ["N", 0.6667, 0.3333, 0.5127], ["N", 0.8333, 0.6667, 0.5127], ["N", 0.8333, 0.1667, 0.5127], ["Ga", 0.0, 0.5, 0.4723], ["Ga", 0.1667, 0.8333, 0.4723], ["Ga", 0.0, 0.0, 0.4723], ["Ga", 0.1667, 0.3333, 0.4723], ["Ga", 0.3333, 0.6667, 0.4723], ["Ga", 0.3333, 0.1667, 0.4723], ["Ga", 0.5, 0.5, 0.4723], ["Ga", 0.6667, 0.8333, 0.4723], ["Ga", 0.5, 0.0, 0.4723], ["Ga", 0.6667, 0.3333, 0.4723], ["Ga", 0.8333, 0.6667, 0.4723], ["Ga", 0.8333, 0.1667, 0.4723], ["N", 0.1667, 0.6667, 0.459], ["N", 0.3333, 1.0, 0.459], ["N", 0.1667, 0.1667, 0.459], ["N", 0.3333, 0.5, 0.459], ["N", 0.5, 0.8333, 0.459], ["N", 0.5, 0.3333, 0.459], ["N", 0.6667, 0.6667, 0.459], ["N", 0.8333, 1.0, 0.459], ["N", 0.6667, 0.1667, 0.459], ["N", 0.8333, 0.5, 0.459], ["N", 0.0, 0.8333, 0.459], ["N", 1.0, 0.3333, 0.459], ["Ga", 0.1667, 0.6667, 0.4186], ["Ga", 0.3333, 1.0, 0.4186], ["Ga", 0.1667, 0.1667, 0.4186], ["Ga", 0.3333, 0.5, 0.4186], ["Ga", 0.5, 0.8333, 0.4186], ["Ga", 0.5, 0.3333, 0.4186], ["Ga", 0.6667, 0.6667, 0.4186], ["Ga", 0.8333, 1.0, 0.4186], ["Ga", 0.6667, 0.1667, 0.4186], ["Ga", 0.8333, 0.5, 0.4186], ["Ga", 0.0, 0.8333, 0.4186], ["Ga", 1.0, 0.3333, 0.4186], ["N", 0.0, 0.5, 0.4054], ["N", 0.1667, 0.8333, 0.4054], ["N", 0.0, 0.0, 0.4054], ["N", 0.1667, 0.3333, 0.4054], ["N", 0.3333, 0.6667, 0.4054], ["N", 0.3333, 0.1667, 0.4054], ["N", 0.5, 0.5, 0.4054], ["N", 0.6667, 0.8333, 0.4054], ["N", 0.5, 0.0, 0.4054], ["N", 0.6667, 0.3333, 0.4054], ["N", 0.8333, 0.6667, 0.4054], ["N", 0.8333, 0.1667, 0.4054], ["Ga", 0.0, 0.5, 0.365], ["Ga", 0.1667, 0.8333, 0.365], ["Ga", 0.0, 0.0, 0.365], ["Ga", 0.1667, 0.3333, 0.365], ["Ga", 0.3333, 0.6667, 0.365], ["Ga", 0.3333, 0.1667, 0.365], ["Ga", 0.5, 0.5, 0.365], ["Ga", 0.6667, 0.8333, 0.365], ["Ga", 0.5, 0.0, 0.365], ["Ga", 0.6667, 0.3333, 0.365], ["Ga", 0.8333, 0.6667, 0.365], ["Ga", 0.8333, 0.1667, 0.365], ["N", 0.1667, 0.6667, 0.3518], ["N", 0.3333, 1.0, 0.3518], ["N", 0.1667, 0.1667, 0.3518], ["N", 0.3333, 0.5, 0.3518], ["N", 0.5, 0.8333, 0.3518], ["N", 0.5, 0.3333, 0.3518], ["N", 0.6667, 0.6667, 0.3518], ["N", 0.8333, 1.0, 0.3518], ["N", 0.6667, 0.1667, 0.3518], ["N", 0.8333, 0.5, 0.3518], ["N", 0.0, 0.8333, 0.3518], ["N", 1.0, 0.3333, 0.3518], ["H", 0.3333, 1.0, 0.3307], ["H", 0.1667, 0.1667, 0.3307], ["H", 0.3333, 0.5, 0.3307], ["H", 0.5, 0.8333, 0.3307], ["H", 0.6667, 0.6667, 0.3307], ["H", 0.6667, 0.1667, 0.3307], ["H", 0.8333, 0.5, 0.3307], ["H", 0.0, 0.8333, 0.3307], ["H", 1.0, 0.3333, 0.3307], ["Ga", 0.9961, 0.4981, 0.9995], ["Ga", 0.164, 0.8312, 0.9989], ["Ga", 0.0024, 0.0023, 0.0014], ["Ga", 0.174, 0.3347, 0.9998], ["Ga", 0.3323, 0.6752, 0.9985], ["Ga", 0.3331, 0.167, 0.0011], ["Ga", 0.4988, 0.5017, 0.0024], ["Ga", 0.6671, 0.8351, 0.002], ["Ga", 0.5074, 0.9998, 0.0004], ["Ga", 0.6623, 0.3304, 0.9989], ["Ga", 0.8372, 0.6701, 0.0024], ["Ga", 0.8332, 0.168, 0.9984], ["N", 0.161, 0.6642, 0.0129], ["N", 0.336, 0.998, 0.0118], ["N", 0.1685, 0.1671, 0.0144], ["N", 0.3355, 0.5089, 0.0131], ["N", 0.5014, 0.8324, 0.0143], ["N", 0.5017, 0.3363, 0.0139], ["N", 0.6681, 0.6687, 0.0136], ["N", 0.8332, 0.0031, 0.0129], ["N", 0.6701, 0.1704, 0.0134], ["N", 0.8282, 0.4984, 0.0129], ["N", 0.0014, 0.8349, 0.0146], ["N", 0.0026, 0.3321, 0.0117], ["Ga", 0.1657, 0.6663, 0.0531], ["Ga", 0.3334, 0.9992, 0.0529], ["Ga", 0.167, 0.167, 0.0541], ["Ga", 0.333, 0.5018, 0.0534], ["Ga", 0.4994, 0.8327, 0.054], ["Ga", 0.501, 0.3336, 0.0539], ["Ga", 0.6669, 0.667, 0.0542], ["Ga", 0.8336, 0.0013, 0.0535], ["Ga", 0.6675, 0.1674, 0.0535], ["Ga", 0.8323, 0.4991, 0.0534], ["Ga", 0.001, 0.8339, 0.0542], ["Ga", 0.0003, 0.3328, 0.0528], ["N", 0.0, 0.5, 0.0669], ["N", 0.1667, 0.8333, 0.0669], ["N", 0.0, 0.0, 0.0669], ["N", 0.1667, 0.3333, 0.0669], ["N", 0.3333, 0.6667, 0.0669], ["N", 0.3333, 0.1667, 0.0669], ["N", 0.5, 0.5, 0.0669], ["N", 0.6667, 0.8333, 0.0669], ["N", 0.5, 0.0, 0.0669], ["N", 0.6667, 0.3333, 0.0669], ["N", 0.8333, 0.6667, 0.0669], ["N", 0.8333, 0.1667, 0.0669], ["Ga", 0.0, 0.5, 0.1073], ["Ga", 0.1667, 0.8333, 0.1073], ["Ga", 0.0, 0.0, 0.1073], ["Ga", 0.1667, 0.3333, 0.1073], ["Ga", 0.3333, 0.6667, 0.1073], ["Ga", 0.3333, 0.1667, 0.1073], ["Ga", 0.5, 0.5, 0.1073], ["Ga", 0.6667, 0.8333, 0.1073], ["Ga", 0.5, 0.0, 0.1073], ["Ga", 0.6667, 0.3333, 0.1073], ["Ga", 0.8333, 0.6667, 0.1073], ["Ga", 0.8333, 0.1667, 0.1073], ["N", 0.1667, 0.6667, 0.1205], ["N", 0.3333, 1.0, 0.1205], ["N", 0.1667, 0.1667, 0.1205], ["N", 0.3333, 0.5, 0.1205], ["N", 0.5, 0.8333, 0.1205], ["N", 0.5, 0.3333, 0.1205], ["N", 0.6667, 0.6667, 0.1205], ["N", 0.8333, 1.0, 0.1205], ["N", 0.6667, 0.1667, 0.1205], ["N", 0.8333, 0.5, 0.1205], ["N", 0.0, 0.8333, 0.1205], ["N", 1.0, 0.3333, 0.1205], ["Ga", 0.1667, 0.6667, 0.1609], ["Ga", 0.3333, 1.0, 0.1609], ["Ga", 0.1667, 0.1667, 0.1609], ["Ga", 0.3333, 0.5, 0.1609], ["Ga", 0.5, 0.8333, 0.1609], ["Ga", 0.5, 0.3333, 0.1609], ["Ga", 0.6667, 0.6667, 0.1609], ["Ga", 0.8333, 1.0, 0.1609], ["Ga", 0.6667, 0.1667, 0.1609], ["Ga", 0.8333, 0.5, 0.1609], ["Ga", 0.0, 0.8333, 0.1609], ["Ga", 1.0, 0.3333, 0.1609], ["N", 0.0, 0.5, 0.1742], ["N", 0.1667, 0.8333, 0.1742], ["N", 0.0, 0.0, 0.1742], ["N", 0.1667, 0.3333, 0.1742], ["N", 0.3333, 0.6667, 0.1742], ["N", 0.3333, 0.1667, 0.1742], ["N", 0.5, 0.5, 0.1742], ["N", 0.6667, 0.8333, 0.1742], ["N", 0.5, 0.0, 0.1742], ["N", 0.6667, 0.3333, 0.1742], ["N", 0.8333, 0.6667, 0.1742], ["N", 0.8333, 0.1667, 0.1742], ["Ga", 0.0, 0.5, 0.2146], ["Ga", 0.1667, 0.8333, 0.2146], ["Ga", 0.0, 0.0, 0.2146], ["Ga", 0.1667, 0.3333, 0.2146], ["Ga", 0.3333, 0.6667, 0.2146], ["Ga", 0.3333, 0.1667, 0.2146], ["Ga", 0.5, 0.5, 0.2146], ["Ga", 0.6667, 0.8333, 0.2146], ["Ga", 0.5, 0.0, 0.2146], ["Ga", 0.6667, 0.3333, 0.2146], ["Ga", 0.8333, 0.6667, 0.2146], ["Ga", 0.8333, 0.1667, 0.2146], ["N", 0.1667, 0.6667, 0.2278], ["N", 0.3333, 1.0, 0.2278], ["N", 0.1667, 0.1667, 0.2278], ["N", 0.3333, 0.5, 0.2278], ["N", 0.5, 0.8333, 0.2278], ["N", 0.5, 0.3333, 0.2278], ["N", 0.6667, 0.6667, 0.2278], ["N", 0.8333, 1.0, 0.2278], ["N", 0.6667, 0.1667, 0.2278], ["N", 0.8333, 0.5, 0.2278], ["N", 0.0, 0.8333, 0.2278], ["N", 1.0, 0.3333, 0.2278], ["H", 0.3333, 1.0, 0.2489], ["H", 0.1667, 0.1667, 0.2489], ["H", 0.3333, 0.5, 0.2489], ["H", 0.5, 0.8333, 0.2489], ["H", 0.6667, 0.6667, 0.2489], ["H", 0.6667, 0.1667, 0.2489], ["H", 0.8333, 0.5, 0.2489], ["H", 0.0, 0.8333, 0.2489], ["H", 1.0, 0.3333, 0.2489], ["Ge", 0.6435, 0.4624, 0.7126], ["O", 0.3173, 0.974, 0.7223], ["Ge", 0.4792, 0.1806, 0.9382], ["O", 0.634, 0.47, 0.818], ["O", 0.4104, 0.8464, 0.6592], ["Ge", 0.395, 0.5087, 0.7793], ["O", 0.1941, 0.6604, 0.7136], ["Ge", 0.3208, 0.3254, 0.6295], ["O", 0.8242, 0.3384, 0.6569], ["O", 0.5493, 0.9886, 0.9641], ["O", 0.3176, 0.7239, 0.9634], ["Hf", 0.0417, 0.8427, 0.6382], ["O", 0.6413, 0.1634, 0.7117], ["O", 0.0448, 0.4399, 0.9132], ["O", 0.8081, 0.1202, 0.8207], ["Ge", 0.5987, 0.5056, 0.85], ["O", 0.036, 0.6813, 0.8182], ["O", 0.1673, 0.7879, 0.7686], ["O", 0.3226, 0.6428, 0.6167], ["O", 0.5061, 0.9144, 0.7398], ["O", 0.2647, 0.6421, 0.8403], ["O", 0.66, 0.3836, 0.6829], ["Ge", 0.0014, 0.6703, 0.7824], ["O", 0.2579, 0.742, 0.9095], ["Ge", 0.089, 0.6195, 0.9039], ["O", 0.8313, 0.6988, 0.9631], ["O", 0.2452, 0.3413, 0.7655], ["O", 0.9772, 0.4652, 0.6168], ["Hf", 0.5634, 0.3385, 0.7844], ["O", 0.9905, 0.4048, 0.829], ["Ge", 0.8469, 0.4911, 0.6358], ["Hf", 0.9188, 0.0309, 0.8281], ["Ge", 0.0843, 0.5814, 0.8376], ["O", 0.0287, 0.6038, 0.8706], ["O", 0.3072, 0.3237, 0.6648], ["O", 0.7531, 0.6435, 0.7081], ["Ge", 0.8144, 0.2786, 0.8236], ["O", 0.9765, 0.9005, 0.9137], ["O", 0.4602, 0.6269, 0.6694], ["Ge", 0.324, 0.5201, 0.8439], ["O", 0.3118, 0.4419, 0.8129], ["O", 0.8145, 0.1582, 0.7575], ["O", 0.6125, 0.1838, 0.9118], ["O", 0.645, 0.2921, 0.9598], ["Ge", 0.6613, 0.0233, 0.6326], ["Hf", 0.2954, 0.7501, 0.747], ["O", 0.7456, 0.3174, 0.7948], ["O", 0.5299, 0.8693, 0.9196], ["O", 0.513, 0.0225, 0.6166], ["O", 0.1347, 0.0931, 0.7054], ["O", 0.536, 0.3457, 0.8692], ["O", 0.9407, 0.6425, 0.6648], ["O", 0.5197, 0.1593, 0.7625], ["O", 0.0906, 0.2078, 0.9142], ["O", 0.6912, 0.6465, 0.9143], ["Ge", 0.6473, 0.2928, 0.8818], ["O", 0.6886, 0.0752, 0.6662], ["O", 0.776, 0.433, 0.9044], ["O", 0.1908, 0.4003, 0.8671], ["O", 0.1592, 0.3219, 0.617], ["Hf", 0.7228, 0.9784, 0.7409], ["O", 0.7337, 0.2564, 0.8568], ["O", 0.771, 0.6188, 0.8643], ["Ge", 0.9167, 0.7302, 0.6939], ["O", 0.9346, 0.8737, 0.6725], ["Hf", 0.9967, 0.3131, 0.6432], ["Hf", 0.8382, 0.346, 0.7508], ["O", 0.8119, 0.1568, 0.9588], ["O", 0.4487, 0.3036, 0.9202], ["O", 0.8966, 0.6605, 0.6161], ["Ge", 0.8144, 0.6101, 0.8978], ["O", 0.554, 0.6607, 0.7968], ["O", 0.9838, 0.5161, 0.7685], ["O", 0.1586, 0.043, 0.7608], ["O", 0.2223, 0.343, 0.9641], ["O", 0.8321, 0.9895, 0.7088], ["O", 0.7557, 0.8592, 0.7636], ["O", 0.0007, 0.9934, 0.9642], ["O", 0.673, 0.8239, 0.9614], ["O", 0.8448, 0.6725, 0.7773], ["O", 0.9959, 0.9612, 0.6165], ["O", 0.7983, 0.0261, 0.9144], ["O", 0.9563, 0.0388, 0.8679], ["Ge", 0.1696, 0.3805, 0.9024], ["O", 0.9355, 0.457, 0.9637], ["Ge", 0.4933, 0.0696, 0.7331], ["O", 0.4886, 0.5712, 0.859], ["O", 0.3413, 0.6222, 0.7638], ["Ge", 0.003, 0.8555, 0.9472], ["Ge", 0.3728, 0.4639, 0.6879], ["O", 0.3595, 0.9997, 0.9345], ["Ge", 0.9563, 0.0436, 0.903], ["O", 0.4618, 0.4794, 0.6172], ["Ge", 0.2204, 0.1932, 0.7828], ["Ge", 0.3588, 0.3586, 0.9433], ["Ge", 0.9769, 0.0408, 0.6886], ["Ge", 0.1634, 0.9856, 0.7281], ["O", 0.4793, 0.1341, 0.6623], ["O", 0.3184, 0.1775, 0.6166], ["O", 0.6879, 0.3909, 0.6177], ["O", 0.519, 0.4657, 0.7651], ["Ge", 0.1165, 0.488, 0.7025], ["O", 0.4794, 0.4451, 0.7114], ["O", 0.5218, 0.5191, 0.9626], ["O", 0.1123, 0.4722, 0.6665], ["O", 0.6982, 0.4094, 0.7419], ["O", 0.8164, 0.8359, 0.8185], ["O", 0.3322, 0.464, 0.9183], ["Hf", 0.8242, 0.3243, 0.9374], ["Ge", 0.3608, 0.9696, 0.6476], ["Ge", 0.6736, 0.9747, 0.9411], ["O", 0.2405, 0.4386, 0.7103], ["O", 0.6167, 0.8445, 0.6239], ["Ge", 0.6694, 0.6691, 0.9484], ["O", 0.3748, 0.2223, 0.7987], ["O", 0.9516, 0.3861, 0.7165], ["Ge", 0.7315, 0.7356, 0.7893], ["O", 0.2067, 0.9369, 0.664], ["O", 0.2141, 0.8641, 0.6165], ["O", 0.12, 0.8145, 0.9619], ["O", 0.0329, 0.8099, 0.721], ["O", 0.3661, 0.2069, 0.9644], ["Ge", 0.3776, 0.8469, 0.9363], ["O", 0.0871, 0.1252, 0.8074], ["Ge", 0.6528, 0.2195, 0.6756], ["O", 0.9703, 0.6731, 0.9178], ["O", 0.8199, 0.145, 0.616], ["O", 0.9915, 0.1619, 0.6648], ["Ge", 0.4385, 0.7213, 0.6431]]}, "definitions": "The barrier for holes is the channel's valence edge less the insulator's, and that for electrons is the insulator's conduction edge less the channel's. By our own rule, the glass's valence edge passes over one filled level for every 20 anions, which in oxides usually puts it 0.2 to 0.7 eV under the highest, and with nitrogen can put it further. Its conduction edge passes over up to as many empty levels that are spread over fewer than ten atoms.", "run_times": ["r²SCAN and HSE06 on the channel's crystal (4 atoms): 11 s on 16 vCPUs (Intel Xeon).", "melt, quench and vibrations of the glass with PET-MAD, 6 runs (105 atoms): 1,583 to 1,987 s each on 4 vCPUs (AMD EPYC).", "r²SCAN relaxation of the glass in the DFT code, 6 runs (105 atoms): 256 to 707 s each on 16 vCPUs (Intel Xeon).", "levels of the glass in the DFT code, once with HSE06 and twice with dielectric-dependent PBE0, 6 runs (105 atoms): 606 to 902 s each on 16 vCPUs (Intel Xeon).", "melt and quench of the insulator on the channel with PET-MAD, 10 runs (297 atoms): 825 to 1,916 s each on 16 vCPUs (AMD EPYC, Intel Xeon).", "r²SCAN relaxation of the stack in the DFT code, 10 runs (387 atoms): 425 to 1,431 s each on 16 vCPUs (Intel Xeon)."]}